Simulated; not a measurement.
{"formula": "HgCd2Se2S", "space_group": "Cmc2_1", "property": "point defect", "of": {"defect": "Ni on Cd's site"}, "method": {"name": "r²SCAN+rVV10 supercell at one k-point, searched from several starting structures in PBEsol, corrected for its size, and set against HSE06's band edges", "program": "VASP 6.6.1, with our DFT code for the band edges and the permittivity, and pydefect 0.10.1 for the correction", "known_error": "Twenty-nine levels of Ti to Cu, nearly all in tetrahedral semiconductors, were 0.2 eV from measured ones on average, but both in gaps of over 3.5 eV were 0.8 too high; formation energies were 0.5 eV off for Schottky and Frenkel pairs, nearly all in halides, and a like calculation of neutral oxygen vacancies was 0.8 eV off."}, "notes": ["Charges from +4 to −2 were calculated, in a supercell of 48 atoms whose images lie 10.2 Å apart. There, at one mean-value k-point, away from Γ, VASP relaxed 34 defect structures with PBEsol, and then, with r²SCAN+rVV10, the best at each charge that the defect held. A relaxation stops, often at its first step in the second functional, once it is predicted to gain under 4 meV more in the first or 8 meV in the second, and that gain is counted. One that runs out of steps may have up to 50 meV left. The size correction (after Kumagai and Oba) uses a static permittivity of 11.9 to 12.7 by axis.", "Where Ni has a partly filled d or f shell, its levels are less sure, since r²SCAN misplaces such a shell.", "The remaining notes are on the crystal's structure and ground state.", "Without spin–orbit coupling, a narrow gap in r²SCAN+rVV10 of a compound of Sb, Te, Hg or Tl can be too wide as well as too narrow."], "caution": "Some of these results are doubtful; see the notes after them.", "structure": {"cell": {"a": 12.792, "b": 7.381, "c": 6.971}, "sites": [["Hg", "4a", 0, 0.1589, 0], ["Cd", "8b", 0.162, 0.328, 0.4823], ["Se", "8b", 0.166, 0.3331, 0.8616], ["S", "4a", 0, 0.1644, 0.3664]], "relaxed_in": "r²SCAN+rVV10", "starting_structure": "a calculated one from the Alexandria database"}, "values": {"host_band_gap_eV": 1.2, "stable_charges": [1, 0], "transition_levels": [{"charges": "+1/0", "above_valence_band_eV": 0.27, "below_conduction_band_eV": 0.93}], "formation_energy_with_fermi_level_at_valence_band_top_eV": {"+2": 0.98, "+1": 0.43, "0": 0.69, "-1": 2.15}, "formation_energy_with_fermi_level_in_mid_gap_eV": 0.69, "growth_for_these_energies": {"favours_the_defect": "most", "chemical_potentials_from_elements_at_0_K_eV": {"Ni": -0.39, "Cd": -0.95}, "in_equilibrium_with": ["the phases into which the crystal would decompose, in its place", "solid CdS from the Materials Project", "solid NiS"]}, "unpaired_electrons": {"+1": 3, "0": 2}, "capture_of_a_carrier": {"charge_before": 1, "captures": "electron", "zero_phonon_line_eV": 0.93, "relaxation_energy_eV": 0.23, "mean_phonon_energy_meV": 21, "huang_rhys_factor": 11.4, "classical_barrier_to_nonradiative_capture_eV": 0.52, "emission_peak_if_radiative_eV": 0.7, "emission_width_at_300_K_eV": 0.27}}, "ground_state": {"method": "r²SCAN+rVV10", "program": "our DFT code", "energy_above_hull_meV_per_atom": 29, "magnetic_order": "none"}, "notes_on_the_results": {"notes": ["Aligned by the mean electrostatic potential, HSE06's valence-band top lies 0.29 eV below r²SCAN+rVV10's, and its conduction-band bottom 0.26 eV above r²SCAN+rVV10's, whose gap is 0.64 eV with the supercell's settings. These values leave out spin–orbit coupling, which narrows the ground state's gap by 0.07 eV. Unless it is said below, a deep level stays put while those edges move, so its depth changes by that edge's shift.", "No negative state was found to be stable in the gap (though the crossing (0/−1) lies only 0.26 eV inside the conduction band).", "At a charge of 0, with two unpaired electrons and 80% of the atoms' spin on one Ni, it has 1 S at 2.26 Å and 3 Se at 2.41 Å, where Cd had 1 S at 2.53 Å and 3 Se at 2.64 Å. At a charge of +1, with three unpaired electrons and 59% of the atoms' spin on one Ni, it has 1 S at 2.22 Å and 3 Se at 2.37 Å, where Cd had 1 S at 2.53 Å and 3 Se at 2.64 Å.", "These energies put the crystal 29 meV per atom above its competing phases of other formulas, which is within the functional's error, so it is taken as level with them, which narrows the chemical potentials' range or fixes them.", "At a charge of +1 the defect can capture an electron from the conduction-band bottom, which frees 0.93 eV. The atoms then move, by 3.6 amu^½ Å in mass-weighted distance, and give 0.23 eV to phonons, so the emission peaks at 0.70 eV. Of that relaxation, 0.08 eV is the correction for the cell's size, mostly for the ions' polarisation beyond it. The motion and its forces are only those within the cell. By the forces that set off that motion, the phonons' mean energy is 21 meV, and so the Huang–Rhys factor is 11. That makes the band 0.16 eV wide at half its height in the cold, and 0.27 eV at 300 K. The two states' parabolas cross 0.52 eV up, which is the classical barrier to capture without light. Any error in HSE06's gap passes into these energies. Stiff modes rule the phonons' mean energy, so the Huang–Rhys factor is a lower bound. This isn't the light of a transition within Ni's own d or f shells, which wasn't calculated. In our tests in GaN, this method's emission peaks were 0.15 to 0.9 eV too low.", "With the Fermi level at the valence-band top, the formation energy is 2.52 eV at a charge of +4 and 4.40 eV at −2. By these runs those charges are never stable, and in a larger cell the defect may not keep them.", "At a charge of +2, where it isn't stable, the last carriers may be the band's own, which only so small a cell holds near the defect. The level (+1/0) lies inside r²SCAN's own valence band, and would leave the gap if it moved with that edge to HSE06's. An electron that might trap itself beside it wasn't sought. Only the nearest neighbours are listed, so longer bonds may be left out."]}, "run_times": {"this_property": ["Our DFT code, r²SCAN single point, 2 runs (12 atoms): 11 s (36 k-points) and 65 s (120 k-points) on 4 vCPUs.", "Our DFT code, r²SCAN single point with band energies (12 atoms, 72 k-points, bands at 84 k-points): 24 s on 16 vCPUs (AMD EPYC).", "Our DFT code, r²SCAN single point with band energies, 2 runs (12 atoms, bands at 4 k-points): 29 s (64 k-points) and 42 s (72 k-points) on 4 vCPUs.", "Our DFT code, HSE06 single point (12 atoms, 60 k-points): 2.4 min on 16 vCPUs (AMD EPYC).", "Our DFT code, r²SCAN DFPT Γ-point phonons, permittivity and Born charges with their ground state (12 atoms, 120 k-points, further k-points of its own for the field's response): 3.2 min on 16 vCPUs (AMD EPYC).", "pydefect, finite-size charge corrections, 38 runs: 2 to 3 s each on 4 vCPUs, summing to 77 s.", "Its runs, timed or not, include those on the perfect crystal, and any on an element, but not those behind its hull of competing phases."]}}